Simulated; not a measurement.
{"formula": "CsY(SeO4)2", "space_group": "P-3m1", "property": "point defect", "of": {"defect": "O vacancy", "site_is_one_of": [["O", "2d", "1/3", "2/3", 0.0866], ["O", "6i", 0.1773, 0.8227, 0.3408]]}, "method": {"name": "DD-RSH-CAM supercell at one k-point, with the atoms held where r²SCAN left them after a search in PBEsol, and corrected for its size", "program": "VASP 6.6.1, with our DFT code for the band gap and the permittivities, and pydefect 0.10.1 for the correction", "known_error": "Seven anion vacancies' levels were 0.2 eV from measured ones on average."}, "notes": ["Charges from +2 to 0 were calculated, in a supercell of 48 atoms whose images lie 10.3 Å apart. There, at one mean-value k-point, away from Γ, VASP relaxed six defect structures with PBEsol, and then, with r²SCAN, the best at each charge that the defect held. A relaxation stops, often at its first step in the second functional, once it is predicted to gain under 4 meV more in the first or 8 meV in the second, and that gain is counted. One that runs out of steps may have up to 50 meV left. The size correction (after Kumagai and Oba) uses a static permittivity of 5.4 to 6.9 by axis.", "The remaining notes are on the crystal's structure and ground state.", "The gap in r²SCAN is typically 20 to 30% too narrow, by our tests."], "caution": "Some of these results are doubtful; see the notes after them.", "structure": {"cell": {"a": 5.701, "c": 8.629}, "sites": [["Cs", "1a", 0, 0, 0], ["Y", "1b", 0, 0, 0.5], ["Se", "2d", "1/3", "2/3", 0.2735], ["O", "2d", "1/3", "2/3", 0.0866], ["O", "6i", 0.1773, 0.8227, 0.3408]], "relaxed_in": "r²SCAN", "starting_structure": "a calculated one from the Open Quantum Materials Database"}, "values": {"host_band_gap_eV": 9.52, "stable_charges": [1, 0], "further_charges_may_be_stable": true, "transition_levels": [{"charges": "+1/0", "above_valence_band_eV": 2.98, "below_conduction_band_eV": 6.53}]}, "ground_state": {"method": "r²SCAN", "program": "our DFT code", "energy_above_hull_meV_per_atom": 9, "magnetic_order": "none"}, "notes_on_the_results": {"notes": ["The perfect crystal gains by a distortion that a defect or a carrier set off in another calculation, so it is probably unstable at 0 K, and these numbers are for the undistorted form.", "VASP then ran DD-RSH-CAM on three of the defect's structures and on the perfect cell, with the atoms held. Those are the states that were stable in r²SCAN or might become so, and the hybrid hasn't tested any other charge. The valence-band top is the perfect cell's highest level, moved by r²SCAN's step from its k-point to the true top, and the gap of 9.5 eV is DD-RSH-CAM's by our DFT code. DD-RSH-CAM's share of exact exchange falls from 100% at short range to 41% at long range, which is the inverse of the crystal's electronic permittivity, and is half way between at 0.4 Å.", "As the Fermi level rises through the gap, the defect's charge goes from +1 to 0. (+1/0) lies 2.98 eV above the valence-band top and 6.53 eV below the conduction-band bottom. No negative state was found to be stable in the gap.", "Counting from the valence-band top, the study from r²SCAN's energies, in HSE06's gap of 6.2 eV, has (+2/+1) at 0.07 eV; (+1/0) at 1.05 eV. That puts (+2/+1) 6.09 eV and (+1/0) 5.11 eV below HSE06's conduction-band bottom.", "At a charge of +1, with one unpaired electron and 96% of the atoms' spin on three O and one Se, its nearest Se (at first 1.61 Å away) moves about 0.15 Å outwards. At a charge of 0, its nearest Se (at first 1.61 Å away) moves about 0.1 Å inwards.", "At a charge of 0, DD-RSH-CAM leaves a force of 2.4 eV/Å, net of any in the perfect cell, on an atom, so that state might gain up to some tenths of an eV by relaxing.", "It didn't settle on every site, so a lower one may have been missed. No run was made at a negative charge, since the search stops where PBEsol shows no level of the defect's own for more electrons, so such a state isn't ruled out.", "The study in r²SCAN has these doubts, which the hybrid hasn't tested. At a charge of +2, the Se that has lost its O may regain a fourth bond by sharing an anion from nearby. Two thirds of such vacancies relaxed to that form in our runs, but no starting structure had it, and this one may have missed it. Of eight that missed it and were repeated in a larger supercell, two reached it there, in zircon-type YVO₄ and ScVO₄, and their energies fell by 1.7 and 1.0 eV. So here the energy at +2 may be too high, and a level too low or missing.", "In the study in r²SCAN, the last hole at a charge of +1 is bound hardly more deeply, if at all, than one that traps itself in the perfect crystal, which gains 1.25 eV with its self-interaction avoided. So it may belong or pass to the host, and that charge may not be stable. In our tests on nine oxides of Zn, Cd or main-group metals, DD-RSH-CAM's gap was always wider than the measured one, by 0.7 eV on average. So this gap may be too wide, and levels may lie nearer one edge or both than is given.", "The remaining notes are on the crystal's structure and ground state.", "The crystal lies 9 meV per atom above another structure of this formula, one from Alexandria in space group P-3."]}, "run_times": {"this_property": ["Our DFT code, r²SCAN DFPT permittivity and Born charges with their ground state (12 atoms, 48 k-points, further k-points of its own for the field's response): 13 s on 16 vCPUs (Intel Xeon).", "Our DFT code, RPA@r²SCAN dielectric matrix at one q-point with its ground state (12 atoms, 4 k-points, 1,013 empty bands, 150 eV screening cutoff): 26 s on 16 vCPUs (Intel Xeon).", "Our DFT code, DD-RSH-CAM single point (12 atoms, 36 k-points): 34 s on 16 vCPUs (Intel Xeon).", "Our DFT code, DD-RSH-CAM's screened stand-in single point with band energies (12 atoms, 36 k-points, bands at 2 k-points): 48 s on 16 vCPUs (Intel Xeon).", "Our DFT code, r²SCAN single point (12 atoms, 48 k-points): 8 s on 4 vCPUs (Intel Xeon).", "Our DFT code, HSE06 single point with band energies (12 atoms, 36 k-points, bands at 2 k-points): 37 s on 16 vCPUs (Intel Xeon).", "Our DFT code, r²SCAN single point with band energies (12 atoms, 100 k-points, bands at 4 k-points): 11 s on 4 vCPUs (Intel Xeon).", "Our DFT code, r²SCAN DFPT Γ-point phonons, permittivity and Born charges with their ground state (12 atoms, 48 k-points, further k-points of its own for the field's response): 26 s on 16 vCPUs (Intel Xeon).", "pydefect, finite-size charge corrections, 9 runs: 2 to 3 s each on 4 vCPUs, summing to 20 s.", "Its runs, timed or not, include those on the perfect crystal, and the semilocal search for the defect's structures."]}}